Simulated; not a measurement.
{"formula": "La2Co2Ge2C", "space_group": "C2/m", "property": "plasma frequency and Fermi velocity", "method": {"name": "r²SCAN", "program": "The DFT code and BoltzTraP2 26.3.1", "known_error": "In our tests on 28 metals, its plasma frequencies missed the measured ones by 13% in the median and were mostly too high, most of all in the magnets Fe and FeSn, at 1.7 and 2.6 times the measured."}, "notes": ["BoltzTraP2 interpolated the bands from 3330 irreducible k-points. The sums over the Fermi surface are at 300 K, without spin–orbit coupling, averaged over magnetic domains. The plasma frequency is Drude's, unscreened. All electrons are taken to have one mean free path λ, which isn't calculated. Correlations that make electrons heavier are left out.", "These are the figures of the magnetic order that is given, and can change much with that order.", "The remaining notes are on the crystal's structure and ground state.", "r²SCAN can give a metal moments that are too large, or that the real one lacks, and can choose the wrong order."], "structure": {"cell": {"a": 11.177, "b": 4.077, "c": 7.172, "beta": 127.87}, "sites": [["La", "4i", 0.4433, 0, 0.6988], ["Co", "4i", 0.1819, 0, 0.0718], ["Ge", "4i", 0.1849, 0, 0.7424], ["C", "2a", 0, 0, 0]], "relaxed_in": "r²SCAN", "starting_structure": "a calculated one from the Alexandria database"}, "values": {"plasma_frequency_eV": 2.38, "rms_fermi_velocity_1e5_m_per_s": 2.96, "resistivity_times_mean_free_path_1e-16_ohm_m2": 28.1, "lowest_plasma_frequency_eV": 1.81, "highest_plasma_frequency_eV": 2.69, "resistivity_times_mean_free_path_along_best_axis_1e-16_ohm_m2": 22.4, "resistivity_times_mean_free_path_along_worst_axis_1e-16_ohm_m2": 43.9}, "ground_state": {"method": "r²SCAN", "program": "dft", "energy_above_hull_meV_per_atom": 0, "magnetic_order": "antiferromagnetic"}, "notes_on_the_results": {"notes": ["The plasma frequency is 2.69 eV at 4° from the normal to the bc plane, 2.56 along b and 1.81 at 4° from c, with a root mean square of 2.38. On their own k-mesh, these sums have 0.46 states per eV and atom at the Fermi level.", "The resistivity times λ is 22.4 × 10⁻¹⁶ Ω m² at 9° from the normal to the bc plane, 25.4 along b and 43.9 at 9° from c, with a harmonic mean of 28.1."]}, "run_times": {"this_property": ["r²SCAN single point with band energies, 13 runs (14 atoms, 360 k-points, spin-polarised): from 68 s (bands at 170 k-points) to 2.4 min (bands at 555 k-points) on 16 vCPUs (AMD EPYC), summing to 26 min.", "BoltzTraP2, band interpolation and Boltzmann transport, 3 runs (14 atoms, 12 bands): from 3 s (170 irreducible k-points) to 8 s (1,145 irreducible k-points) on 4 vCPUs (AMD EPYC), summing to 15 s.", "BoltzTraP2, band interpolation and Boltzmann transport (14 atoms, 12 bands, 3,330 irreducible k-points): 28 s on 32 vCPUs (AMD EPYC).", "Together these used 7.2 vCPU-hours."]}}